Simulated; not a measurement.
{"formula": "Hf4Ru3Cu", "space_group": "Pmmm", "property": "optical response and colour of a metal", "method": {"name": "r²SCAN", "program": "dft", "known_error": "In our tests on 21 metals, its reflectance near 633 nm missed the measured one by 4 percentage points in the median, but by 19 to 28 in copper, TiN and AuAl₂, and in an earlier test by 38 in VN."}, "notes": ["The spectrum is that of independent particles, without local fields or spin–orbit coupling. The free electrons' damping isn't calculated, but taken as 0.1 eV. The transitions between bands are smeared by 0.1 eV, and their lifetimes, which would smooth peaks and dips, are left out.", "A reflectance is a flat surface's at normal incidence, and the colour is that of its mirror reflection in daylight. They and ε are means over polarisations. The film is free-standing and has that mean ε, and the sunlight is AM1.5G. The sphere is far smaller than the wavelength, and a value for a range is a mean over photon energy. The dip is the lowest clear local minimum from 390 to 750 nm, and its place is only rough.", "The lowest plasmon is taken as the first energy at which ε₁ rises through zero with an ε₂ under 2, or under 5 if that zero is sharp. The strongest peak of energy loss can lie far higher. Over 8 eV ε₁ often grazes zero, so the plasmon can be many eV wide, and another zero could have counted. Its energy hasn't been tested against measurement."], "values": {"unscreened_plasma_energy_of_free_electrons_eV": 4.15, "least_unscreened_plasma_energy_over_polarisations_eV": 3.68, "polarisation_of_plasmon_and_onset": "along a", "lowest_plasmon_eV": 12.8, "interband_onset_eV": null, "reflectance_percent": {"450 nm": 43, "550 nm": 52, "633 nm": 56, "650 nm": 56}, "permittivity_at_633_nm": {"ε1": 1.2, "ε2": 23}, "dip_in_reflectance": {"wavelength_nm": 420, "reflectance_percent": 43}, "interband_ε2": {"0.5 eV": 33, "0.75 eV": 21, "1 eV": 24, "1.25 eV": 32, "1.5 eV": 29, "2 eV": 22, "3 eV": 14, "5 eV": 13}, "colour_CIELAB": {"L*": 77, "a*": 1, "b*": 8, "C*": 8}, "sunlight_absorbed_by_an_opaque_piece_percent": 46, "daylight_through_a_10_nm_film_percent": 24, "width_of_hyperbolic_range_eV": 0.0, "absorption_of_a_small_sphere_in_water_um2_per_um3": {"400 to 700 nm": 13, "700 to 1350 nm": 4.2}, "mean_interband_ε2_from_800_to_2500_nm": 27}, "structure": {"cell": {"a": 3.21, "b": 4.573, "c": 9.183}, "sites": [["Hf", "1a", 0, 0, 0], ["Hf", "1c", 0, 0, 0.5], ["Hf", "2r", 0, 0.5, 0.2497], ["Ru", "1f", 0.5, 0.5, 0], ["Ru", "2s", 0.5, 0, 0.2494], ["Cu", "1h", 0.5, 0.5, 0.5]], "relaxed_in": "r²SCAN", "starting_structure": "a calculated one from the Alexandria database"}, "ground_state": {"method": "r²SCAN", "program": "dft", "energy_above_hull_meV_per_atom": 38, "magnetic_order": "none"}, "notes_on_the_results": {"notes": ["The free electrons' plasma energy is 4.15 eV (4.5 along a, 4.2 along b and 3.7 along c). The plasmon is given for light polarised along a, where the crystal conducts best. That polarisation's ε₁ first rises through zero at 0.84 eV, but with an ε₂ of 19 that is too damped to count as a plasmon. The lowest zero that is sharp, or has little loss, is the plasmon at 12.80 eV.", "Up to 8 eV, the mean ε₂ of the transitions between bands has local peaks of 33 at 1.3 eV and 18 at 4.1 eV. For light polarised along a, the ε₂ of the transitions between bands is already over 1 at 0.3 eV, the lowest energy that is looked at, so no onset is given. A clear window, in which it stays under 1 just above the plasmon, is looked for only where the plasmon lies under 5 eV.", "At 633 nm, by axis, ε is 7.7 + 25i along a, −1.7 + 20i along b and −2.6 + 24i along c. Depending on the polarisation, it reflects 53% along a, 55% along b and 59% along c, a contrast of 5 points by the unrounded values.", "The absorption of a small sphere of it in water has no strong, clear peak between 0.5 and 5 eV, but rises to 39 μm² per μm³ by 5 eV. The sphere's plasmon needs ε₁ near −3.5 and a small ε₂.", "From 1.69 eV to 2.37 eV, ε₁ is negative for one polarisation and positive for another, and that is the widest of several such stretches. But to count as hyperbolic it has to be larger in size than ε₂ in both, and no such range is 0.05 eV wide. Within that stretch it comes nearest at 1.88 eV, where ε is 9.0 + 24i along a, −2.8 + 22i along b and −1.5 + 27i along c."]}, "run_times": {"this_property": ["r²SCAN single point with independent-particle optics (8 atoms, 420 k-points, 210-point k-mesh for the optics, 163 bands, k·p interpolation between the k-points): 2.1 min on 4 vCPUs (AMD EPYC)."]}}